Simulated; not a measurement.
{"formula": "InGeF5", "space_group": "C2/m", "property": "band gap under pressure", "method": {"name": "r²SCAN+rVV10, from cells of slightly less and more volume with the shape and atoms relaxed, at 0 K", "program": "dft", "known_error": "In our tests of r²SCAN on nine mostly stiff crystals without moments, the gap's dE/d ln V was on average 1.0 eV from the measured one and its dE/dP 7 meV per GPa, though a soft crystal's error per GPa can be many times that."}, "notes": ["Its molecules, chains or layers are only weakly bound to one another, so the modulus, and any slope per GPa, is rough.", "The remaining notes are on the crystal's structure and ground state.", "The gap of a halide in r²SCAN+rVV10 is typically 25 to 35% too narrow, by our tests."], "caution": "Some of these results are doubtful; see the notes after them.", "structure": {"cell": {"a": 9.576, "b": 4.085, "c": 6.593, "beta": 124.91}, "sites": [["In", "2a", 0, 0, 0], ["Ge", "2d", 0, 0.5, 0.5], ["F", "2b", 0, 0.5, 0], ["F", "4i", 0.0513, 0, 0.3531], ["F", "4i", 0.2605, 0, 0.1714]], "relaxed_in": "r²SCAN+rVV10", "starting_structure": "a calculated one from the Alexandria database"}, "values": {"gap_slope_with_pressure_meV_per_GPa": 7.8, "gap_slope_with_log_volume_eV": -0.19, "least_direct_gap_slope_with_log_volume_eV": 0.45, "hydrostatic_bulk_modulus_GPa": 24.5}, "ground_state": {"method": "r²SCAN+rVV10", "program": "dft", "energy_above_hull_meV_per_atom": 158, "band_gap_eV": 3.01, "magnetic_order": "none"}, "notes_on_the_results": {"notes": ["With 2% less and more volume (steps of 0.02 in ln V), and the shape and atoms relaxed, the pressure changes by +0.55 and −0.43 GPa, which is a bulk modulus of 24.5 GPa. Each 1% of volume changes a by 1.00%, b by 0.08% and c by 0.30%, and the angles too.", "The r²SCAN+rVV10 gap changes by +6 meV when squeezed and by −1 meV when stretched, so dE/d ln V is −0.19 eV and dE/dP is 7.8 meV per GPa. The two sides differ, so that slope is rough.", "The least direct gap changes by −7 meV when squeezed and by +11 meV when stretched, so its dE/d ln V is 0.45 eV and its dE/dP is −18.4 meV per GPa.", "A slope of under 1 eV in the volume is within the method's error, so even its sign is unsure.", "The remaining notes are on the crystal's structure and ground state.", "The crystal's relaxation moved far from the starting structure."]}, "run_times": {"this_property": ["r²SCAN+rVV10 relaxation in a fixed cell, 7 runs (7 atoms, 384 k-points): from 7 s (4 steps) to 13 s (3 steps) on 16 vCPUs, summing to 72 s.", "r²SCAN+rVV10 single point with band energies, 3 runs (7 atoms, bands at 84 k-points): from 14 s (100 k-points) to 14 s (96 k-points) on 4 vCPUs (Intel Xeon), summing to 42 s.", "Together these used 22 vCPU-minutes."]}}